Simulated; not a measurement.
{"formula": "Rb2LiCmCl6", "space_group": "Fm-3m", "property": "relaxed structure and formation energy", "method": {"name": "r²SCAN+rVV10", "program": "dft", "known_error": "On compounds of Pa to Cm in our tests, with or without rVV10, it missed over 50 measured formation enthalpies by 0.07 to 0.08 eV per atom and 147 volumes by 2.2% on average."}, "notes": ["DFT took every step of the relaxation. No distortion of lower symmetry was looked for, except any that an order of spins or orbitals brings, so the crystal may be unstable against one.", "The values with spin–orbit coupling rest on a further run, with no atom moved and the spins started along c. All the others leave it out. With Pa to Cm we haven't tested the coupling's effect on the formation energy against measurement, and it can differ much between functionals and between programs.", "The hull is built from a list of measured and predicted phases of these elements, in the same method. Most of those were relaxed by a learned potential and then loosely by DFT, which in a few left the potential's cell as it was.", "In our tests the cohesive energies of Th to Cm missed by up to 1 eV per atom.", "The density takes Cm's mass number as 247.", "Our list of phases has no other structure of this formula, so none was compared.", "Nearly all the compounds of Cm from which the hull is built are copies of like elements' compounds, so a missing competing phase is likelier than usual.", "Curium has no stable isotope, so this crystal is radioactive.", "The gap of a halide in r²SCAN+rVV10 is typically 25 to 35% too narrow, by our tests.", "With spin–orbit coupling a gap in r²SCAN+rVV10 is usually too narrow, so it needn't be nearer the real one than the gap without.", "r²SCAN+rVV10 can choose the wrong magnetic order, or give one to a crystal that really has none."], "caution": "Some of these results are doubtful; see the notes after them.", "structure": {"cell": {"a": 10.364}, "sites": [["Rb", "8c", 0.25, 0.25, 0.25], ["Li", "4a", 0, 0, 0], ["Cm", "4b", 0.5, 0.5, 0.5], ["Cl", "24e", 0.2423, 0, 0]], "relaxed_in": "r²SCAN+rVV10", "before_relaxation": {"source": "a guess, made by putting other elements into another crystal's structure, with its cell estimated from like compounds, by learned potentials and a fit to DFT's volumes", "space_group": "Fm-3m", "cell": {"a": 10.435}, "sites": [["Rb", "8c", 0.25, 0.25, 0.25], ["Li", "4a", 0, 0, 0], ["Cm", "4b", 0.5, 0.5, 0.5], ["Cl", "24e", 0.2456, 0, 0]]}}, "values": {"formation_energy_eV_per_atom": -2.412, "energy_above_hull_meV_per_atom": 33, "cohesive_energy_eV_per_atom": 3.94, "band_gap_eV": 4.04, "gap_is_direct": false, "least_direct_gap_eV": 4.5, "density_g_per_cm3": 3.8, "volume_Å3_per_atom": 27.83, "magnetic_order": "ferromagnetic", "kind_of_order_is_decided_in_this_method": false, "net_moment_μB_per_formula_unit": 7.0, "formation_energy_with_spin_orbit_eV_per_atom": -2.405, "band_gap_with_spin_orbit_eV": 3.55, "dimensions_of_bonding": 3, "is_polar": false, "nearest_neighbours_Å": {"Li–Cl": 2.51, "Cm–Cl": 2.67, "Rb–Cl": 3.67}, "neighbours": {"Rb": "12 Cl at 3.67 Å [RbCl₁₂ cuboctahedron]", "Li": "6 Cl at 2.51 Å [LiCl₆ octahedron]", "Cm": "6 Cl at 2.67 Å [CmCl₆ octahedron]", "Cl": "1 Li at 2.51 Å, 1 Cm at 2.67 Å and 4 Rb at 3.67 Å"}, "lowest_mixture_of_other_formulas": [{"formula": "Rb2CmCl5", "space_group": "Pnma", "share_of_atoms": 0.8, "formation_energy_eV_per_atom": -2.525, "structure_is_by_analogy": true}, {"formula": "LiCl", "space_group": "Fm-3m", "share_of_atoms": 0.2, "formation_energy_eV_per_atom": -2.126, "structure_is_from": "the Materials Project"}], "energy_above_that_mixture_meV_per_atom": 33}, "notes_on_the_results": {"notes": ["Another state ties with parallel spins, which are shown by convention.", "Through its 6 Cl, Li shares corners with 6 Cm. Through its 6 Cl, Cm shares corners with 6 Li. That count leaves out Rb.", "The formation energy is relative to bcc Rb, bcc Li, antiferromagnetic distorted double hcp Cm and Cl₂ molecules.", "The relaxed crystal is itself among the listed phases, one built by analogy with a form of Rb₂LiSmCl₆.", "The magnetic order is undecided, since the lowest states are too close to rank with confidence. The spins lie 7.3 Å or more apart and hardly couple, so they would be paramagnetic at all but the lowest temperatures.", "The band gap runs from the top of the valence bands at a point near k = (0.33, 0.33, 0) in the majority spin to the bottom of the conduction bands at Γ in the other. At their nearest, the two edges' k-points lie 0.29 Å⁻¹ apart. The least direct gap within one spin lies at Γ. Here k is in the reciprocal axes of the conventional cell."]}, "run_times": {"relaxation_and_ground_state": ["r²SCAN+rVV10 single point, 7 runs (spin-polarised): from 22 s (10 atoms, 3×3×3 k-mesh, light settings) to 47 s (10 atoms, 6×6×6 k-mesh) on 4 vCPUs (Intel Xeon), summing to 4.2 min.", "r²SCAN+rVV10 single point (20 atoms, 108 k-points, spin-polarised): 12 s on 16 vCPUs (AMD EPYC).", "r²SCAN+rVV10 relaxation (10 atoms, 3×3×3 k-mesh, spin-polarised, 6 steps): 2.1 min on 4 vCPUs (Intel Xeon).", "r²SCAN+rVV10 single point with band energies, 2 runs (10 atoms, 6×6×6 k-mesh, spin-polarised): 7 s (bands at 21 k-points) and 13 s (bands at 13 k-points) on 16 vCPUs.", "r²SCAN+rVV10 single point with band energies (10 atoms, 3×3×3 k-mesh, bands at 8 k-points, spin-polarised): 57 s on 4 vCPUs (Intel Xeon).", "r²SCAN+rVV10+SOC single point with band energies, 2 runs (10 atoms, 3×3×3 k-mesh): 40 s (bands at 8 k-points) and 2.0 min (with a search for the band edges over many further k-points) on 16 vCPUs.", "Together these used 81 vCPU-minutes."]}}